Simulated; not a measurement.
{"series": "W adatoms on Al(111), under strain", "what_changes": "the biaxial strain", "about": "These values are gathered from the members' own records, and the series may have further members that aren't given here. A pair of members is compared in the methods that have both. The methods disagree on it if two put it in opposite orders, each by more than any stated margin, and it's otherwise too close to tell if one is within that margin. Signs are counted likewise. A percentage is null where the mean size is within the margin. Agreement between methods doesn't show that they're right.", "quantities": [{"quantity": "barrier for hopping, in the easiest direction, in eV", "methods_and_checks": [{"for": ["3% of biaxial compression", "1.5% of biaxial compression", "1.5% of biaxial tension", "3% of biaxial tension"], "about": "Plane-wave PAW in the DFT code. Sites and paths were searched on a learned potential that was corrected to each member's first method, and were converged in every semilocal one, while any hybrid's values are single points. A barrier for hopping is the highest saddle on the lowest route that was found from the adatom's lowest site to a copy of it, less that site's energy. On flat faces, mostly of metals, r²SCAN+rVV10's barriers have a median error of 26% against 87 measurements, which misses our mark of 20%. No strained, capped, alloyed or partly covered metal was among them."}, {"for": ["no strain"], "about": "Plane-wave PAW in the DFT code. Sites and paths were searched on a learned potential that was corrected to each member's first method, and were converged in every semilocal one, while any hybrid's values are single points. A barrier for hopping is the highest saddle on the lowest route that was found from the adatom's lowest site to a copy of it, less that site's energy. On flat faces, mostly of metals, r²SCAN+rVV10's barriers have a median error of 26% against 87 measurements, which misses our mark of 20%."}], "members": [{"member": "3% of biaxial compression", "note": "Its own record lists a doubt, and the adatom is only metastable on the surface. A rearranged structure has an adsorption energy of -7.38 eV in r²SCAN+rVV10.", "r²SCAN+rVV10": 0.547, "PBEsol": 0.615, "RPBE": 0.511}, {"member": "1.5% of biaxial compression", "note": "Its own record lists a doubt, and the adatom is only metastable on the surface. A rearranged structure has an adsorption energy of -7.19 eV in r²SCAN+rVV10.", "r²SCAN+rVV10": 0.121, "PBEsol": 0.131, "RPBE": 0.09}, {"member": "no strain", "note": "Its own record lists a doubt.", "r²SCAN+rVV10": 0.21, "PBEsol": 0.198, "RPBE": 0.215}, {"member": "1.5% of biaxial tension", "r²SCAN+rVV10": 0.368, "PBEsol": 0.544, "RPBE": 0.5}, {"member": "3% of biaxial tension", "note": "Its own record lists a doubt.", "r²SCAN+rVV10": 0.576, "PBEsol": 0.746, "RPBE": 0.683}], "agreement": {"margin": 0.02, "all methods": {"on_each_member's_sign": {"agree": 5, "disagree": 0}, "on_each_pair's_order": {"agree": 9, "disagree": 0, "too_close_to_tell": 1}}, "PBEsol against r²SCAN+rVV10": {"on_each_member's_sign": {"agree": 5, "disagree": 0}, "on_each_pair's_order": {"agree": 10, "disagree": 0}, "mean_difference": 0.0824, "mean_absolute_difference_as_percent_of_the_mean_size": 23.9, "mean_absolute_difference_in_changes_between_members_as_percent_of_their_mean_size": 43.0}, "RPBE against r²SCAN+rVV10": {"on_each_member's_sign": {"agree": 5, "disagree": 0}, "on_each_pair's_order": {"agree": 9, "disagree": 0, "too_close_to_tell": 1}, "mean_difference": 0.0354, "mean_absolute_difference_as_percent_of_the_mean_size": 17.1, "mean_absolute_difference_in_changes_between_members_as_percent_of_their_mean_size": 38.0}}}, {"quantity": "adsorption energy, in eV", "methods_and_checks": ["Plane-wave PAW in the DFT code. Sites and paths were searched on a learned potential that was corrected to each member's first method, and were converged in every semilocal one, while any hybrid's values are single points. An adsorption energy is from the clean slab and the free atom, and is negative where the atom binds. Against 26 measured adsorption energies of metal atoms, nearly all on metals, r²SCAN+rVV10's median error is 26% (0.53 eV; always guessing the measured median gives 15%), and it binds too strongly in 21. That misses our mark of 10%."], "members": [{"member": "3% of biaxial compression", "note": "Its own record lists a doubt, and the adatom is only metastable on the surface. A rearranged structure has an adsorption energy of -7.38 eV in r²SCAN+rVV10.", "r²SCAN+rVV10": -4.013, "PBEsol": -5.129, "RPBE": -3.98}, {"member": "1.5% of biaxial compression", "note": "Its own record lists a doubt, and the adatom is only metastable on the surface. A rearranged structure has an adsorption energy of -7.19 eV in r²SCAN+rVV10.", "r²SCAN+rVV10": -3.553, "PBEsol": -4.707, "RPBE": -3.571}, {"member": "no strain", "note": "Its own record lists a doubt.", "r²SCAN+rVV10": -3.652, "PBEsol": -4.684, "RPBE": -3.631}, {"member": "1.5% of biaxial tension", "r²SCAN+rVV10": -3.8, "PBEsol": -5.012, "RPBE": -3.969}, {"member": "3% of biaxial tension", "note": "Its own record lists a doubt.", "r²SCAN+rVV10": -4.151, "PBEsol": -5.326, "RPBE": -4.256}], "agreement": {"margin": 0.02, "all methods": {"on_each_member's_sign": {"agree": 5, "disagree": 0}, "on_each_pair's_order": {"agree": 8, "disagree": 1, "too_close_to_tell": 1}}, "PBEsol against r²SCAN+rVV10": {"on_each_member's_sign": {"agree": 5, "disagree": 0}, "on_each_pair's_order": {"agree": 9, "disagree": 1}, "mean_difference": -1.14, "mean_absolute_difference_as_percent_of_the_mean_size": 29.7, "mean_absolute_difference_in_changes_between_members_as_percent_of_their_mean_size": 26.9}, "RPBE against r²SCAN+rVV10": {"on_each_member's_sign": {"agree": 5, "disagree": 0}, "on_each_pair's_order": {"agree": 9, "disagree": 0, "too_close_to_tell": 1}, "mean_difference": -0.0476, "mean_absolute_difference_as_percent_of_the_mean_size": 1.8, "mean_absolute_difference_in_changes_between_members_as_percent_of_their_mean_size": 34.0}}}, {"quantity": "barrier for exchange with a surface atom, in eV", "methods_and_checks": [{"for": ["1.5% of biaxial compression", "1.5% of biaxial tension", "3% of biaxial tension"], "about": "Plane-wave PAW in the DFT code. Sites and paths were searched on a learned potential that was corrected to each member's first method, and were converged in every semilocal one, while any hybrid's values are single points. In an exchange the adatom takes a surface atom's place, and that atom becomes the adatom. On flat faces, mostly of metals, r²SCAN+rVV10's barriers have a median error of 26% against 87 measurements, which misses our mark of 20%. No strained, capped, alloyed or partly covered metal was among them."}, {"for": ["no strain"], "about": "Plane-wave PAW in the DFT code. Sites and paths were searched on a learned potential that was corrected to each member's first method, and were converged in every semilocal one, while any hybrid's values are single points. In an exchange the adatom takes a surface atom's place, and that atom becomes the adatom. On flat faces, mostly of metals, r²SCAN+rVV10's barriers have a median error of 26% against 87 measurements, which misses our mark of 20%."}], "members": [{"member": "1.5% of biaxial compression", "note": "Its own record lists a doubt, and the adatom is only metastable on the surface. A rearranged structure has an adsorption energy of -7.19 eV in r²SCAN+rVV10.", "r²SCAN+rVV10": 0.551, "PBEsol": 0.655, "RPBE": 0.475}, {"member": "no strain", "note": "Its own record lists a doubt.", "r²SCAN+rVV10": 0.225, "PBEsol": 0.114, "RPBE": 0.09}, {"member": "1.5% of biaxial tension", "r²SCAN+rVV10": 0.127, "PBEsol": 0.125, "RPBE": 0.107}, {"member": "3% of biaxial tension", "note": "Its own record lists a doubt.", "r²SCAN+rVV10": 0.222, "PBEsol": 0.226, "RPBE": 0.23}], "agreement": {"margin": 0.02, "all methods": {"on_each_member's_sign": {"agree": 4, "disagree": 0}, "on_each_pair's_order": {"agree": 4, "disagree": 0, "too_close_to_tell": 2}}, "PBEsol against r²SCAN+rVV10": {"on_each_member's_sign": {"agree": 4, "disagree": 0}, "on_each_pair's_order": {"agree": 4, "disagree": 0, "too_close_to_tell": 2}, "mean_difference": -0.00125, "mean_absolute_difference_as_percent_of_the_mean_size": 19.6, "mean_absolute_difference_in_changes_between_members_as_percent_of_their_mean_size": 51.1}, "RPBE against r²SCAN+rVV10": {"on_each_member's_sign": {"agree": 4, "disagree": 0}, "on_each_pair's_order": {"agree": 4, "disagree": 0, "too_close_to_tell": 2}, "mean_difference": -0.0558, "mean_absolute_difference_as_percent_of_the_mean_size": 21.2, "mean_absolute_difference_in_changes_between_members_as_percent_of_their_mean_size": 38.0}}}]}